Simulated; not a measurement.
{"formula": "CsSn2Br5", "space_group": "I4/mcm", "property": "phonon spectrum", "method": {"name": "harmonic phonons by finite displacements in r²SCAN+rVV10", "program": "Our DFT code for the forces and phonopy 4.13 for the interpolation, with our own scripts for the force constants and sums", "known_error": "In our tests of r²SCAN, 11 of 136 crystals with a measured structure had an imaginary mode, and in 7 crystals whose lowest mode was at 20i to 73i cm⁻¹, VASP's lay within 9 cm⁻¹ of it."}, "notes": ["The force constants are from frozen waves at 4 distinct wavevectors, on a superlattice that is at least 16 Å across.", "The LO–TO splitting is from Born charges and ε∞ found by perturbation theory in our DFT code with r²SCAN.", "The optical frequencies at Γ are without the shift of the longitudinal modes.", "The zone's boundary is listed only where a wave doubles the cell.", "The dispersion's lines are in the reciprocal axes of the conventional cell, and run from Γ up to the wave that doubles the primitive cell. A point with * is interpolated, which is least sure for the lowest branches, and can make a real mode imaginary. At ζ = 0 the longitudinal modes have their shift for that direction.", "A negative frequency is an imaginary one.", "Wavevectors q are in the reciprocal axes of the conventional cell.", "The values leave out spin–orbit coupling.", "The remaining notes are on the crystal's structure and ground state.", "The gap of a halide in r²SCAN+rVV10 is typically 25 to 35% too narrow, by our tests."], "caution": "Some of these results are doubtful; see the notes after them.", "values": {"has_imaginary_modes": true, "most_imaginary_frequency_cm-1": -32, "most_imaginary_at": "q = (1/2, 1/2, 0)", "highest_frequency_cm-1": 188, "optical_frequencies_at_gamma_cm-1": [-29, -29, 35, 35, 39, 39, 40, 42, 46, 52, 52, 52, 53, 55, 67, 70, 70, 72, 72, 74, 74, 78, 78, 79, 81, 82, 82, 83, 83, 83, 88, 94, 94, 104, 109, 117, 117, 133, 143, 143, 149, 154, 154, 167, 181], "highest_longitudinal_frequency_at_gamma_cm-1": 188, "frequencies_at_zone_boundary_cm-1": {"q = (1/2, 1/2, 0)": [-32, -32, 25, 32, 33, 34, 37, 38, 43, 46, 47, 49, 52, 53, 54, 57, 58, 62, 64, 65, 65, 67, 68, 69, 69, 77, 78, 83, 83, 84, 86, 91, 96, 98, 101, 103, 108, 113, 114, 116, 139, 145, 149, 151, 154, 157, 171, 177], "q = (0, 0, 1)": [-29, -29, 24, 24, 32, 40, 42, 42, 43, 48, 48, 48, 52, 52, 52, 56, 57, 57, 58, 58, 59, 61, 72, 73, 78, 78, 78, 83, 84, 84, 87, 88, 88, 91, 95, 95, 106, 111, 117, 117, 131, 139, 139, 150, 155, 155, 183, 188], "q = (1/2, 0, 1/2)": [24, 24, 26, 26, 34, 34, 37, 37, 48, 48, 49, 49, 51, 51, 53, 53, 62, 62, 63, 63, 68, 68, 71, 71, 75, 75, 80, 80, 82, 82, 86, 86, 98, 98, 102, 102, 108, 108, 116, 116, 135, 135, 151, 151, 161, 161, 176, 176]}, "dispersion_cm-1": {"(ζ, 0, 0)": {"ζ = 0": [-29, 0, 0, 0, 35, 35, 39, 39, 41, 43, 46, 52, 52, 52, 53, 55, 60, 67, 70, 72, 72, 73, 74, 74, 78, 79, 81, 82, 82, 83, 83, 83, 88, 94, 94, 104, 107, 109, 117, 124, 133, 143, 143, 149, 154, 167, 175, 181], "ζ = 1/2*": [23, 23, 28, 29, 33, 35, 35, 41, 42, 44, 48, 50, 51, 53, 54, 57, 59, 61, 64, 65, 68, 70, 71, 71, 74, 76, 78, 79, 81, 84, 86, 87, 99, 100, 100, 103, 107, 107, 112, 121, 134, 136, 151, 152, 155, 166, 173, 178], "ζ = 1": [-29, -29, 24, 24, 32, 40, 42, 42, 43, 48, 48, 48, 52, 52, 52, 56, 57, 57, 58, 58, 59, 61, 72, 73, 78, 78, 78, 83, 84, 84, 87, 88, 88, 91, 95, 95, 106, 111, 117, 117, 131, 139, 139, 150, 155, 155, 183, 188]}, "(ζ, ζ, 0)": {"ζ = 0": [-29, 0, 0, 0, 35, 35, 39, 39, 41, 43, 46, 52, 52, 52, 53, 55, 60, 67, 70, 72, 72, 73, 74, 74, 78, 79, 81, 82, 82, 83, 83, 83, 88, 94, 94, 104, 107, 109, 117, 124, 133, 143, 143, 149, 154, 167, 175, 181], "ζ = 1/4*": [-27, 16, 20, 30, 30, 33, 33, 36, 44, 44, 46, 48, 48, 49, 58, 58, 64, 64, 66, 68, 68, 68, 70, 74, 75, 77, 78, 82, 82, 82, 84, 85, 95, 101, 101, 101, 104, 114, 114, 122, 133, 144, 151, 151, 152, 161, 175, 178], "ζ = 1/2": [-32, -32, 25, 32, 33, 34, 37, 38, 43, 46, 47, 49, 52, 53, 54, 57, 58, 62, 64, 65, 65, 67, 68, 69, 69, 77, 78, 83, 83, 84, 86, 91, 96, 98, 101, 103, 108, 113, 114, 116, 139, 145, 149, 151, 154, 157, 171, 177]}, "(0, 0, ζ)": {"ζ = 0": [-29, -29, 0, 0, 0, 35, 35, 39, 39, 41, 43, 46, 52, 52, 52, 53, 55, 70, 70, 70, 72, 72, 74, 76, 78, 78, 79, 81, 82, 82, 83, 83, 83, 94, 94, 96, 104, 109, 117, 117, 133, 143, 143, 149, 154, 154, 181, 188], "ζ = 5/12*": [-29, -29, 13, 13, 17, 39, 39, 40, 40, 40, 43, 48, 52, 53, 53, 53, 56, 62, 62, 67, 70, 70, 74, 77, 79, 79, 80, 80, 81, 83, 83, 86, 86, 94, 95, 95, 104, 110, 117, 117, 132, 141, 141, 149, 154, 154, 182, 188], "ζ = 1/2*": [-29, -29, 16, 16, 21, 40, 40, 40, 41, 41, 43, 48, 52, 53, 53, 53, 57, 61, 61, 66, 68, 68, 74, 77, 78, 79, 80, 81, 81, 83, 83, 86, 86, 94, 95, 95, 105, 110, 117, 117, 132, 141, 141, 150, 154, 154, 182, 188], "ζ = 1": [-29, -29, 24, 24, 32, 40, 42, 42, 43, 48, 48, 48, 52, 52, 52, 56, 57, 57, 58, 58, 59, 61, 72, 73, 78, 78, 78, 83, 84, 84, 87, 88, 88, 91, 95, 95, 106, 111, 117, 117, 131, 139, 139, 150, 155, 155, 183, 188]}}, "density_of_states": {"bin_width_cm-1": 10, "percent_of_modes": [0, 1, 4, 8, 9, 10, 12, 10, 10, 4, 7, 4, 0, 3, 3, 5, 1, 3, 1], "percent_imaginary": 2.0}, "mean_frequency_cm-1": null, "zero_point_energy_meV_per_atom": null, "vibrational_entropy_J_per_K_mol_atoms": null, "isochoric_heat_capacity_J_per_K_mol_atoms": null}, "structure": {"cell": {"a": 8.443, "c": 15.165}, "sites": [["Cs", "4a", 0, 0, 0.25], ["Sn", "8h", 0.1818, 0.6818, 0], ["Br", "4c", 0, 0, 0], ["Br", "16l", 0.1582, 0.6582, 0.3698]], "relaxed_in": "r²SCAN+rVV10", "starting_structure": "a measured one from the Crystallography Open Database"}, "ground_state": {"method": "r²SCAN+rVV10", "program": "our DFT code", "energy_above_hull_meV_per_atom": 0, "magnetic_order": "none"}, "notes_on_the_results": {"notes": ["There are imaginary modes at 3 of the 4 wavevectors that were calculated. The lowest calculated mode is 32i cm⁻¹ at q = (1/2, 1/2, 0). It has 84% of its kinetic energy on Sn and 16% on Br, and moves the atoms mostly perpendicular to c. Sn moves furthest. So the crystal would distort at 0 K, unless zero-point motion prevents it. Heat can make such a structure stable, which harmonic phonons can't show.", "The sums over the modes don't count as values, since they need every mode to be real. With every imaginary mode, which is 2.0% of all, taken as a real one of the same size, the sums over the zone give a mean frequency of 81 cm⁻¹, a zero-point energy of 15.1 meV per atom, and at 298 K an entropy of 52.2 and a heat capacity of 24.5 J/(K·mol of atoms). The lowest gap in the spectrum runs from 124 to 131 cm⁻¹."]}, "run_times": {"this_property": ["Our DFT code, r²SCAN+rVV10 single point (16 atoms, 4×4×4 k-mesh): 23 s on 4 vCPUs (AMD EPYC).", "Our DFT code, r²SCAN+rVV10 single point, 35 runs: from 12 s (16 atoms, 4×4×4 k-mesh) to 40 s (32 atoms, 32 k-points) on 16 vCPUs (AMD EPYC), summing to 17 min.", "Our DFT code, r²SCAN DFPT permittivity and Born charges with their ground state (16 atoms, 32 k-points, further k-points of its own for the field's response): 22 s on 16 vCPUs (AMD EPYC).", "phonopy, phonon spectrum and thermal properties from given force constants (16 atoms): 3 s on 4 vCPUs (AMD EPYC).", "phonopy, phonon density of states from given force constants (16 atoms): 2 s on 4 vCPUs (AMD EPYC).", "phonopy, phonon dispersion from given force constants (16 atoms): 1 s on 4 vCPUs (AMD EPYC).", "Together these used 4.7 vCPU-hours."]}}